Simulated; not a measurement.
{"formula": "Ca3SiO", "space_group": "Imma", "property": "point defect", "of": {"defect": "interstitial Ca"}, "method": {"name": "HSE06 supercell at one k-point, with the atoms held where r²SCAN left them after a search in PBEsol, and corrected for its size", "program": "VASP 6.6.1, with our DFT code for the band gap and the permittivities, and pydefect 0.10.1 for the correction", "known_error": "This sort of defect wasn't checked systematically, but donors' levels deeper than 0.1 eV were 0.3 eV from measured ones on average, and anion vacancies' 0.5 eV."}, "notes": ["Charges from +2 to 0 were calculated, in a supercell of 60 atoms whose images lie 11.5 Å apart. There, at one mean-value k-point, away from Γ, VASP relaxed eight defect structures with PBEsol, and then, with r²SCAN, the best at each charge that the defect held. A relaxation stops, often at its first step in the second functional, once it is predicted to gain under 4 meV more in the first or 8 meV in the second, and that gain is counted. One that runs out of steps may have up to 50 meV left. The size correction (after Kumagai and Oba) uses a static permittivity of 28 to 32 by axis, from our DFT code's perturbation theory with r²SCAN. That functional gives this crystal a direct gap of only 0.30 eV, so the permittivity is a rough one, from a coarse k-mesh that avoids the points of high symmetry.", "Only its likeliest places were calculated, so a lower one may have been missed. Only the nearest neighbours are listed, so longer bonds may be left out.", "A shallow level's depth isn't the hybrid's own, since the model takes its mass and permittivity from the study in r²SCAN.", "The remaining notes are on the crystal's structure and ground state.", "A measured crystal that otherwise matches it is reported with a distortion to a lower symmetry, which the calculated one lacks."], "caution": "Some of these results are doubtful; see the notes after them.", "structure": {"cell": {"a": 6.636, "b": 9.387, "c": 6.659}, "sites": [["Ca", "4e", 0, 0.25, 0.0361], ["Ca", "8g", 0.25, 0.5184, 0.25], ["Si", "4e", 0, 0.25, 0.501], ["O", "4a", 0, 0, 0]], "relaxed_in": "r²SCAN", "starting_structure": "a calculated one from the Materials Project"}, "values": {"host_band_gap_eV": 0.59, "stable_charges": [2, 1, 0], "further_charges_may_be_stable": true, "transition_levels": [{"charges": "+2/+1", "above_valence_band_eV": 0.58, "below_conduction_band_eV": 0.01, "kind": "shallow donor"}, {"charges": "+1/0", "above_valence_band_eV": 0.59, "below_conduction_band_eV": 0.0, "kind": "shallow donor"}]}, "ground_state": {"method": "r²SCAN", "program": "our DFT code", "energy_above_hull_meV_per_atom": 0, "magnetic_order": "none"}, "notes_on_the_results": {"notes": ["VASP then ran HSE06 on four of the defect's structures and on the perfect cell, with the atoms held. Those are the states that were stable in r²SCAN or might become so, and the hybrid hasn't tested any other charge. The valence-band top is the perfect cell's highest level, moved by r²SCAN's step from its k-point to the true top, and the gap of 0.6 eV is HSE06's by our DFT code.", "As the Fermi level rises through the gap, the defect's charge goes from +2 to +1, then 0. (+2/+1) is shallow: no deeper state of its electron was found, and a hydrogen-like model with a calculated band mass of 0.17 free-electron masses binds it by roughly 0.01 eV. (+1/0) is shallow: no deeper state of its electron was found, and a hydrogen-like model with a calculated band mass of 0.17 free-electron masses binds it by under 0.01 eV. No negative state was found to be stable in the gap.", "Counting from the valence-band top, the study from r²SCAN's energies, in the same gap, has (+2/+1) shallow, about 0.01 eV from the conduction-band bottom by a hydrogen-like model; (+1/0) shallow, under 0.01 eV from the conduction-band bottom by a hydrogen-like model.", "At a charge of +2, it has 2 O at 2.41 Å, 2 Ca at 2.59 to 2.92 Å and 2 Si at 2.75 to 2.79 Å, and one Ca atom has moved 1.3 Å away from it.", "No run was made at a negative charge, since the search stops where PBEsol shows no level of the defect's own for more electrons, so such a state isn't ruled out.", "These further numbers aren't settled. Another state at a charge of +1 isn't counted, since some of the charge is in a band. If it is counted, then by HSE06's own states, at +2, +1 and 0, (+2/+1) lies 0.05 eV inside the conduction band. The energy of so spread an electron depends on the cell. At its one k-point, the perfect crystal's lowest empty level lies 0.50 eV above the conduction-band bottom, and the electron gains up to 0.11 eV by exchange with itself.", "The remaining notes are on the crystal's structure and ground state.", "In r²SCAN, a gap as narrow as this crystal's is often half the real one, or less."]}, "run_times": {"this_property": ["Our DFT code, r²SCAN single point (10 atoms, 48 k-points): 4 s on 4 vCPUs (AMD EPYC).", "Our DFT code, HSE06 single point (10 atoms, 4×4×4 k-mesh): 19 s on 16 vCPUs (AMD EPYC).", "Our DFT code, r²SCAN single point with band energies (10 atoms, 108 k-points, bands at 4 k-points): 10 s on 4 vCPUs (AMD EPYC).", "Our DFT code, r²SCAN DFPT permittivity and Born charges with their ground state (10 atoms, 48 k-points): 64 s on 16 vCPUs (AMD EPYC).", "Our DFT code, r²SCAN DFPT Γ-point phonons with their ground state (10 atoms, 48 k-points): 5.3 min on 16 vCPUs (AMD EPYC).", "pydefect, finite-size charge corrections, 10 runs: 1 to 3 s each on 4 vCPUs (AMD EPYC), summing to 21 s.", "Its runs, timed or not, include those on the perfect crystal, and the semilocal search for the defect's structures."]}}